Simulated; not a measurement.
{"formula": "NaSr3FeO6", "space_group": "R-3c", "property": "magnetic ordering temperature, exchange couplings and magnons", "method": {"name": "r²SCAN+U (U = 2.5 eV on Fe) fit to collinear orders' energies, with a classical Monte Carlo", "program": "The DFT code and UppASD 6.0.2", "known_error": "On oxides and fluorides with a U it was mostly too low, and came within a quarter of the measured ordering temperature for 7 of 9 in our first test but only 1 of 11 in a second, where it gave 0.1 to 2 times the measured one, and it was far too high for a ferromagnetic iodide."}, "notes": ["The couplings are from the energies of collinear orders, with the relaxed crystal held. 11 runs were made, in cells of up to 44 atoms. The k-meshes have 16 to 32 points.", "The magnons are from linear spin-wave theory without anisotropy.", "The Curie–Weiss temperature is much rougher than an ordering temperature, and can have the wrong sign where couplings compete.", "A coupling's neighbours are the number of such pairs that an atom of its first site has, on average.", "With the same couplings, quantum spins S would have mean-field and Curie–Weiss temperatures (S + 1)/S times as large as these classical ones.", "With a U the couplings and magnons may still be too strong. Classical spins order too low, which can hide that in the temperature.", "The remaining notes are on the crystal's structure and ground state.", "In our tests on oxides, the gap in r²SCAN with a U missed measured ones by 0.5 eV on average, and was about as often too wide as too narrow.", "r²SCAN+U can choose the wrong magnetic order, or give one to a crystal that really has none."], "structure": {"cell": {"a": 9.488, "c": 11.412}, "sites": [["Na", "6a", 0, 0, 0.25], ["Sr", "18e", 0.3599, 0, 0.25], ["Fe", "6b", 0, 0, 0], ["O", "36f", 0.0202, 0.1721, 0.4034]], "relaxed_in": "r²SCAN+U (U = 2.5 eV on Fe)", "starting_structure": "a guess, made by putting other elements into another crystal's structure, and relaxing or resizing it with learned potentials"}, "values": {"neel_temperature_K": 14, "mean_field_temperature_K": 18, "curie_weiss_temperature_K": -6.6, "model_keeps_the_order": true, "magnon_bandwidth_meV": 4.1, "fastest_magnon_speed_km_per_s": 1.6, "slowest_magnon_speed_km_per_s": 1.2, "mean_spins_with_what_they_induce_μB": {"Fe": 3.0}, "chief_couplings": [{"pair": "Fe–Fe", "distance_Å": 5.71, "neighbours": 2, "spins": "opposed", "J_meV": -0.82}, {"pair": "Fe–Fe", "distance_Å": 5.8, "neighbours": 6, "spins": "opposed", "J_meV": -0.26}, {"pair": "Fe–Fe", "distance_Å": 6.67, "neighbours": 6, "spins": "parallel", "J_meV": 0.25}]}, "ground_state": {"method": "r²SCAN+U", "program": "dft", "energy_above_hull_meV_per_atom": 0, "magnetic_order": "antiferromagnetic"}, "notes_on_the_results": {"notes": ["They are fitted to E = −Σ J e·e over pairs of unit vectors, so a positive J favours parallel spins. There are 4 couplings, out to 9.4 Å, which take in those of longer bonds. Of the couplings, 1 is too small to tell from none, and taken as none. The fit misses the energies by 0.01 meV per spin, where those energies span 3.2 meV per spin.", "All of one atom's couplings add up to: Fe +4.67 meV. In such a sum each counts as positive where it favours this order. In the model, parallel spins lie 3.2 meV per spin above this order, with the structure held.", "In the model this order is stable against every small turn, so no spiral, canting or other order lies lower."]}, "run_times": {"this_property": ["r²SCAN+U single point, 4 runs (spin-polarised): from 16 s (22 atoms, 32 k-points) to 32 s (44 atoms, 16 k-points) on 4 vCPUs (Intel Xeon), summing to 1.7 min.", "r²SCAN+U single point, 7 runs (44 atoms, 16 k-points, spin-polarised): 15 to 25 s each on 16 vCPUs (Intel Xeon), summing to 2.3 min.", "UppASD, classical Heisenberg Monte Carlo temperature scan with the model's ground state and spin waves (2 spins and 14 couplings per cell, supercells of some thousands of spins): 19 s on 16 vCPUs (AMD EPYC).", "Together these used 49 vCPU-minutes."]}}